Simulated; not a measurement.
{"formula": "Zr2Ti4Co3C3", "space_group": "C2/c", "property": "magnetic ground state among collinear orders", "method": {"name": "r²SCAN", "program": "dft", "known_error": "On metals of V to Ni other than oxides and halides in our tests, it told rightly whether a magnet has a net moment or is an antiferromagnet in 82 of 96, made strong magnets' net moments 14% too large on average, and gave moments to 13 of 22 that have no magnetic order. Its competing phases and elements may have used any of our builds. Put on one zero, their energies agreed within 0.13 meV per atom in nine of ten, but about one magnetic run in fifty ended in another state."}, "notes": ["The moments are spins alone, and a site's is that within a sphere whose radius is about 0.4 of its atom's shortest bond.", "A label such as Ti1 counts that element's sites, in the structure's order.", "r²SCAN puts the magnetic metals Cr, Fe and Co too low in energy beside many of their compounds, so one that has been made can seem unstable, most of all where that element is among its competing phases.", "Plain r²SCAN's moments in the antiferromagnetic metals that we tested were about right where the measured ones are large, but 1 to 2 μB too high where those are about 2 μB or less. Plain r²SCAN also gives moments, small or large, to many metals that have no magnetic order."], "caution": "Some of these results are doubtful; see the notes after them.", "values": {"magnetic_order": "antiferromagnetic", "kind_of_order_is_decided_in_this_method": true, "net_moment_μB_per_formula_unit": 0.0, "site_moments_μB": {"Zr": [0.1, -0.1], "Ti1": [0.23, -0.23], "Ti2": [0.23, -0.23], "Co1": [1.54, -1.54], "Co2": [1.53, -1.53]}, "list_of_orders": [{"order": "the ground state's order (spins opposed in none of the Co2–Co2 pairs at 2.67 Å, none of the Co1–Co2 pairs at 2.67 Å, none at 4.59 Å and all at 6.43 Å)", "energy_meV_per_magnetic_atom": -31}, {"order": "parallel spins", "energy_meV_per_magnetic_atom": 0}, {"order": "spins opposed in none of the Co2–Co2 pairs at 2.67 Å, half of the Co1–Co2 pairs at 2.67 Å, half at 4.59 Å and half at 6.43 Å", "energy_meV_per_magnetic_atom": 26}, {"order": "spins opposed in all of the Co2–Co2 pairs at 2.67 Å, half of the Co1–Co2 pairs at 2.67 Å, none at 4.59 Å and all at 6.43 Å", "energy_meV_per_magnetic_atom": 41}]}, "structure": {"cell": {"a": 9.264, "b": 5.344, "c": 13.083, "beta": 103.9}, "sites": [["Zr", "8f", 0.0435, 0.0824, 0.886], ["Ti", "8f", 0.1135, 0.4132, 0.0894], ["Ti", "8f", 0.2215, 0.4183, 0.4106], ["Co", "4e", 0, 0.4172, 0.25], ["Co", "8f", 0.2501, 0.3341, 0.7502], ["C", "4c", 0.25, 0.25, 0], ["C", "8f", 0.0841, 0.2523, 0.4999]], "relaxed_in": "r²SCAN", "starting_structure": "a calculated one from the Open Quantum Materials Database"}, "ground_state": {"method": "r²SCAN", "program": "dft", "energy_above_hull_meV_per_atom": 120}, "notes_on_the_results": {"notes": ["By their coarse meshes of k-points, the list's energies can be several meV off.", "Spins are parallel out to 5.35 Å, and opposed in all of the Co1–Co2 pairs at 6.41 Å and in all of the Co1–Co1 pairs at 6.60 Å. The spins form alternating (001) layers, 6.3 Å apart.", "This is the lowest state found from 20 collinear starts. The list's distances and energies, per Co, are from rougher runs with fewer k-points, on the structure relaxed from parallel spins. With the two compared states relaxed and with the full k-points, this state lies 32 meV per Co below parallel spins. The list leaves out further states, from +48 up."]}}